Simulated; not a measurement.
{"series": "A molecule breaks one of a surface atom's bonds (the etchant: HBr; the proton's relay: none; the surface: β-Si₃N₄(0001) with 6.0 NH₂ and 6.0 NH per nm²; the site: 1; the atom's end groups at first: F; the kind of bond: one to the solid; the earlier steps' gas: HF)", "what_changes": "the number of earlier steps on that atom", "about": "These values are gathered from the members' own records, and the series may have further members that aren't given here. A pair of members is compared in the methods that have both. The methods disagree on it if two put it in opposite orders, each by more than any stated margin, and it's otherwise too close to tell if one is within that margin. Signs are counted likewise. A percentage is null where the mean size is within the margin. Agreement between methods doesn't show that they're right.", "quantities": [{"quantity": "the adsorption energy, in eV", "methods_and_checks": [{"for": ["0, (*N)₂(*NH)SiF, bond to *NH (a back bond)"], "about": "Plane-wave PAW DFT on slabs in the DFT code, with no zero-point terms. A learned potential proposed the structures, r²SCAN+rVV10 converged them, and any other method is a single point on those. Where 17 saddles from the same search were set against experiments, mostly for small molecules on silicon and metals, r²SCAN+rVV10's energy from the gas was off by 0.38 eV on average (70% of their mean size), and too low in 16. Against seven measured activation energies of eliminations from silanes, halodisilanes and germanes in the gas, r²SCAN+rVV10 with zero-point terms was off by 0.18 eV on average (8%), and missed our mark on the changes between like reactions (0.28 eV off, or about 100% of their mean size). On those molecules ωB97M-V (7%) and CCSD(T) (5%) met our marks. The highest step of one atom's removal didn't predict the measured activation energies of eight whole etches of Si and SiO₂, and missed our mark. Three of those, all by halogens or their atoms, had a stage for which no path to a stable product was found, and the other five were off by 0.8 eV on average (about 80%). RPBE has no dispersion term, so can put a state that dispersion binds, as it does a large adsorbed molecule, far too high. The methods' agreement is therefore also counted without it. A value “on a cluster” is a hybrid's on the slab, corrected to the named method on a cluster that is cut from it, and so isn't independent of that hybrid's."}, {"for": ["1, (*N)₂SiF₂, bond to *N (a back bond)"], "about": "Plane-wave PAW DFT on slabs in the DFT code, with no zero-point terms. A learned potential proposed the structures, r²SCAN+rVV10 converged them, and any other method is a single point on those. Where 17 saddles from the same search were set against experiments, mostly for small molecules on silicon and metals, r²SCAN+rVV10's energy from the gas was off by 0.38 eV on average (70% of their mean size), and too low in 16. Against seven measured activation energies of eliminations from silanes, halodisilanes and germanes in the gas, r²SCAN+rVV10 with zero-point terms was off by 0.18 eV on average (8%), and missed our mark on the changes between like reactions (0.28 eV off, or about 100% of their mean size). On those molecules ωB97M-V (7%) and CCSD(T) (5%) met our marks. The highest step of one atom's removal didn't predict the measured activation energies of eight whole etches of Si and SiO₂, and missed our mark. Three of those, all by halogens or their atoms, had a stage for which no path to a stable product was found, and the other five were off by 0.8 eV on average (about 80%). RPBE has no dispersion term, so can put a state that dispersion binds, as it does a large adsorbed molecule, far too high. The methods' agreement is therefore also counted without it."}], "members": [{"member": "0, (*N)₂(*NH)SiF, bond to *NH (a back bond)", "note": "Its own record lists a doubt. The bond may stay as a dative one, so this is an addition across it. In its adsorbed complex a proton is shared or has passed to a base.", "r²SCAN+rVV10": -1.25, "CCSD(T) on a cluster": -1.09, "HSE06-D3(BJ)": -1.32, "rev-vdW-DF2": -1.11, "RPBE": -0.63, "ωB97M-V": -1.14}, {"member": "1, (*N)₂SiF₂, bond to *N (a back bond)", "note": "Its own record lists a doubt. In its adsorbed complex a proton is shared or has passed to a base.", "r²SCAN+rVV10": -1.31, "HSE06-D3(BJ)": -1.42, "rev-vdW-DF2": -1.23, "RPBE": -0.79, "ωB97M-V": -1.15}], "agreement": {"margin": 0.03, "all methods but CCSD(T) on a cluster and RPBE": {"on_each_member's_sign": {"agree": 2, "disagree": 0}, "on_each_pair's_order": {"agree": 0, "disagree": 0, "too_close_to_tell": 1}}, "all methods": {"on_each_member's_sign": {"agree": 2, "disagree": 0}, "on_each_pair's_order": {"agree": 0, "disagree": 0, "too_close_to_tell": 1}}, "HSE06-D3(BJ) against r²SCAN+rVV10": {"on_each_member's_sign": {"agree": 2, "disagree": 0}, "on_each_pair's_order": {"agree": 1, "disagree": 0}, "mean_difference": -0.09, "mean_absolute_difference_as_percent_of_the_mean_size": 7.0, "mean_absolute_difference_in_changes_between_members_as_percent_of_their_mean_size": 66.7}, "rev-vdW-DF2 against r²SCAN+rVV10": {"on_each_member's_sign": {"agree": 2, "disagree": 0}, "on_each_pair's_order": {"agree": 1, "disagree": 0}, "mean_difference": 0.11, "mean_absolute_difference_as_percent_of_the_mean_size": 8.6, "mean_absolute_difference_in_changes_between_members_as_percent_of_their_mean_size": 100.0}, "ωB97M-V against r²SCAN+rVV10": {"on_each_member's_sign": {"agree": 2, "disagree": 0}, "on_each_pair's_order": {"agree": 0, "disagree": 0, "too_close_to_tell": 1}, "mean_difference": 0.135, "mean_absolute_difference_as_percent_of_the_mean_size": 10.5, "mean_absolute_difference_in_changes_between_members_as_percent_of_their_mean_size": 83.3}, "RPBE against r²SCAN+rVV10": {"on_each_member's_sign": {"agree": 2, "disagree": 0}, "on_each_pair's_order": {"agree": 1, "disagree": 0}, "mean_difference": 0.57, "mean_absolute_difference_as_percent_of_the_mean_size": 44.5, "mean_absolute_difference_in_changes_between_members_as_percent_of_their_mean_size": 166.7}}}]}